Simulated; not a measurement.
{"formula": "Zr3Ru2Cu", "space_group": "P4/mmm", "property": "Bader charges", "method": {"name": "r²SCAN, with Bader's analysis of the density", "program": "our DFT code", "known_error": "In our tests on over 100 crystals, our DFT code's and VASP's mean charges of an element differed by 0.01 e in the median, and by about 0.3 e at most, in perchlorates, where our DFT code's match a calculation with all the electrons."}, "notes": ["Sites are numbered by element in the order of the structure's list, and are given only where an element's atoms differ by 0.05 e or more.", "A Bader charge is not an oxidation state: in a salt it's usually smaller, and in an alloy it also counts how the atoms share the space.", "Our own script averages the atoms' charges, and gives any maximum of the density on a bond between two like atoms of a non-metal or metalloid to those atoms.", "Electrons between the atoms, as in an electride, count as an atom's unless the density has a maximum there."], "structure": {"cell": {"a": 3.244, "c": 9.87}, "sites": [["Zr", "1a", 0, 0, 0], ["Zr", "2g", 0, 0, 0.3319], ["Ru", "2h", 0.5, 0.5, 0.1668], ["Cu", "1d", 0.5, 0.5, 0.5]], "relaxed_in": "r²SCAN", "starting_structure": "a calculated one from the Alexandria database"}, "values": {"mean_charges_e": {"Zr": 1.48, "Ru": -1.61, "Cu": -1.2}, "charges_of_unlike_sites_e": {"Zr1": 1.53, "Zr2": 1.45}, "mean_basin_volumes_Å3": {"Zr": 13.8, "Ru": 21.9, "Cu": 18.6}}, "ground_state": {"method": "r²SCAN", "program": "our DFT code", "energy_above_hull_meV_per_atom": 26, "magnetic_order": "none"}, "run_times": {"this_property": ["Our DFT code, r²SCAN single point with Bader charges (6 atoms, 864 k-points): 17 s on 4 vCPUs (AMD EPYC)."]}}